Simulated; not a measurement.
{"formula": "Y2CoPdO6", "space_group": "P2_1/c", "property": "effective masses", "method": {"name": "r²SCAN+U without spin–orbit coupling or phonons, as the bare bands' conductivity masses, averaged over each edge's carriers at 300 K", "program": "The DFT code and BoltzTraP2 26.3.1"}, "notes": ["A carrier's mass is the harmonic mean over directions.", "The distance to the next band is the least at one k-point, among the states within 0.1 eV of the edge.", "The moments are held in their order, which a real crystal may have lost at 300 K. Another order, even of nearly the same energy, can halve or double a heavy mass.", "These masses can depend strongly on the U, and with the same U two codes differed by a quarter in one of our tests. Real carriers in such a crystal may hop as small polarons, which are left out.", "The remaining notes are on the crystal's structure and ground state.", "In our tests on oxides, the gap in r²SCAN with a U missed measured ones by 0.5 eV on average, and was about as often too wide as too narrow.", "r²SCAN+U can choose the wrong magnetic order, or give one to a crystal that really has none."], "caution": "Some of these results are doubtful; see the notes after them.", "structure": {"cell": {"a": 5.271, "b": 5.704, "c": 9.243, "beta": 124.73}, "sites": [["Y", "4e", 0.2263, 0.0761, 0.7499], ["Co", "2a", 0, 0, 0], ["Pd", "2d", 0.5, 0, 0.5], ["O", "4e", 0.1296, 0.1893, 0.4418], ["O", "4e", 0.2563, 0.6976, 0.4392], ["O", "4e", 0.3711, 0.0459, 0.251]], "relaxed_in": "r²SCAN+U (U = 2.3 eV on Co)", "starting_structure": "a calculated one from the Alexandria database"}, "values": {"electron_mass_mₑ": 3.9, "electron_masses_by_direction_mₑ": {"along b": 2.3, "normal to the ab plane": 3.8, "along a": 12}, "electron_density_of_states_mass_mₑ": 6.1, "effective_density_of_conduction_states_at_300_K_per_cm3": 3.8e+20, "distance_to_the_next_conduction_band_of_its_spin_eV": 0.0, "hole_mass_mₑ": 2.8, "hole_masses_by_direction_mₑ": {"at 17° from the normal to the ab plane": 1.9, "along b": 3.2, "at 17° from a": 4.3}, "hole_density_of_states_mass_mₑ": 3.1, "effective_density_of_valence_states_at_300_K_per_cm3": 1.4e+20, "distance_to_the_next_valence_band_of_its_spin_eV": 0.0}, "ground_state": {"method": "r²SCAN+U", "program": "dft", "energy_above_hull_meV_per_atom": 21, "magnetic_order": "antiferromagnetic"}, "notes_on_the_results": {"notes": ["Two bands of one spin meet at the conduction bottom.", "The magnetic cell is twice as large as the crystal's primitive cell. That folds the bands, so the next band can be the same one, brought from another wavevector."], "on_the_method": {"known_error": "We have no test on magnets or on bands as narrow as its electrons', whose masses depend strongly on the functional and the U, and whose real carriers often hop as small polarons."}}, "run_times": {"this_property": ["r²SCAN+U single point with band energies, 7 runs (40 atoms, 96 k-points, spin-polarised): from 2.0 min (bands at 39 k-points) to 5.6 min (bands at 277 k-points) on 16 vCPUs (AMD EPYC), summing to 27 min.", "BoltzTraP2, band interpolation and Boltzmann transport (40 atoms, 28 bands, 530 irreducible k-points): 8 s on 4 vCPUs (AMD EPYC).", "Together these used 7.2 vCPU-hours."]}}